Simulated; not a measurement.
{"formula": "Fe2O(SO4)2·7H2O", "space_group": "P-1", "property": "orbital make-up of the electronic states", "method": {"name": "r²SCAN+U+rVV10 (U = 2.5 eV on Fe), with Löwdin's projections of the states", "program": "our DFT code", "known_error": "In our tests on eleven compounds of Cr to Ni, VASP's U, which acts on other orbitals than our DFT code's, gave the d states 1 to 9 points more of the valence edge, in one made the lowest empty state another band's, and moved the d states' centre up by up to 0.4 eV and the anion's p down by up to 0.6 in the five where those were compared, while another choice of orbitals often changes a share by 10 to 60% of itself."}, "notes": ["Our DFT code projects the states on free atoms' orbitals, made orthogonal by Löwdin's method, and our own script averages over energy, so counts and shares are approximate.", "A shell's centre is the mean energy of the middle 80% of its filled states, over all its element's atoms, and its marks are the means around their 10% and 90% points. Its count includes its share of the bonds, so a formally empty shell has one too.", "What a shell has below the lowest energy that is counted, as in the 2s bands of N, O and F, is left out, so its count can be short.", "Energies are from the valence-band top, and states are counted down to −12 eV. A shell may have gaps between its marks, so its centre is a mean and needn't be a level. Weight in a distant band can pull a mark far out, and the centre too.", "The U lowers the filled states of the shell that it acts on and raises the empty ones, so these figures depend on its size.", "The shares of the highest filled and the lowest empty state are means over any states that are degenerate with them. Those within 0.3 eV can differ, since a flatter band nearby can outweigh that state.", "The rest of the states lies in shells that aren't named, such as most elements' outer s, or in no orbital, as between the atoms. Most metals' empty p shells aren't projected on, so their neighbours' counts and shares take in part of that weight.", "The remaining notes are on the crystal's structure and ground state.", "In our tests on oxides, the gap in r²SCAN with a U missed measured ones by 0.5 eV on average, and was about as often too wide as too narrow.", "r²SCAN+U+rVV10 can choose the wrong magnetic order, or give one to a crystal that really has none."], "structure": {"cell": {"a": 6.587, "b": 8.68, "c": 11.479, "alpha": 98.79, "beta": 95.7, "gamma": 90.14}, "sites": [["Fe", "2i", 0.1454, 0.4086, 0.4352], ["Fe", "2i", 0.2278, 0.4302, 0.7395], ["H", "2i", 0.0294, 0.8094, 0.467], ["H", "2i", 0.0558, 0.86, 0.6054], ["H", "2i", 0.0659, 0.7534, 0.2169], ["H", "2i", 0.1113, 0.1336, 0.7354], ["H", "2i", 0.1684, 0.9055, 0.7967], ["H", "2i", 0.1947, 0.7937, 0.0529], ["H", "2i", 0.3114, 0.8761, 0.174], ["H", "2i", 0.3436, 0.9521, 0.7236], ["H", "2i", 0.311, 0.1209, 0.2807], ["H", "2i", 0.34, 0.3765, 0.9594], ["H", "2i", 0.3807, 0.9903, 0.3548], ["H", "2i", 0.4523, 0.6506, 0.6811], ["H", "2i", 0.5301, 0.3331, 0.8838], ["H", "2i", 0.4709, 0.361, 0.1847], ["S", "2i", 0.0752, 0.3153, 0.1448], ["S", "2i", 0.4399, 0.715, 0.4326], ["O", "2i", 0.0383, 0.1935, 0.4618], ["O", "2i", 0.0299, 0.5323, 0.8473], ["O", "2i", 0.0468, 0.2368, 0.7312], ["O", "2i", 0.0633, 0.812, 0.912], ["O", "2i", 0.1166, 0.4937, 0.597], ["O", "2i", 0.1438, 0.2864, 0.2687], ["O", "2i", 0.1948, 0.9547, 0.7284], ["O", "2i", 0.2589, 0.3242, 0.0838], ["O", "2i", 0.2598, 0.7747, 0.1298], ["O", "2i", 0.2865, 0.5907, 0.3828], ["O", "2i", 0.3428, 0.8636, 0.4622], ["O", "2i", 0.4037, 0.395, 0.8891], ["O", "2i", 0.3963, 0.0293, 0.2803], ["O", "2i", 0.4091, 0.6281, 0.7558], ["O", "2i", 0.4164, 0.2738, 0.6579], ["O", "2i", 0.4428, 0.3306, 0.4597]], "relaxed_in": "r²SCAN+U+rVV10 (U = 2.5 eV on Fe)", "starting_structure": "a measured one from the Crystallography Open Database"}, "values": {"filled_shells": {"Fe 3d": {"electrons_per_atom": 5.6, "centre_eV": -5.43, "lower_mark_eV": -7.4, "upper_mark_eV": -1.5}, "H 1s": {"electrons_per_atom": 0.4, "centre_eV": -6.78, "lower_mark_eV": -7.8, "upper_mark_eV": -4.0}, "S 3p": {"electrons_per_atom": 1.2, "centre_eV": -6.14, "lower_mark_eV": -7.7, "upper_mark_eV": -3.3}, "O 2p": {"electrons_per_atom": 5.0, "centre_eV": -3.26, "lower_mark_eV": -7.3, "upper_mark_eV": -0.6}}, "shares_within_0.3_eV_of_the_valence_band_top_percent": {"O 2p": 89, "Fe 3d": 9, "the rest": 2}, "shares_within_0.3_eV_of_the_conduction_band_bottom_percent": {"Fe 3d": 92, "O 2p": 6, "the rest": 1}, "shares_of_the_highest_filled_state_percent": {"O 2p": 84, "Fe 3d": 14, "the rest": 2}, "shares_of_the_lowest_empty_state_percent": {"Fe 3d": 95, "O 2p": 4, "the rest": 1}}, "ground_state": {"method": "r²SCAN+U+rVV10", "program": "our DFT code", "energy_above_hull_meV_per_atom": 0, "magnetic_order": "ferrimagnetic"}, "notes_on_the_results": {"notes": ["The remaining notes are on the crystal's structure and ground state.", "Its volume ends 5% smaller than in the measured structure from which it began. The calculation leaves out thermal and zero-point expansion.", "Its opposed Fe moments are equal, as in an antiferromagnet, and it counts as ferrimagnetic only because no symmetry relates their sites."]}, "run_times": {"this_property": ["Our DFT code, r²SCAN+U+rVV10 single point with density of states (68 atoms, 36 k-points, 315-point k-mesh for the density of states, spin-polarised): 7.1 min on 16 vCPUs (AMD EPYC)."]}}